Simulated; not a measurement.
{"formula": "Mg3ReH7", "space_group": "P6_3/mmc", "property": "infrared spectrum", "method": {"name": "r²SCAN, from the harmonic vibrations at Γ and the Born charges", "program": "dft", "known_error": "In our tests of r²SCAN on 200 measured infrared and Raman lines of 41 crystals, half of the frequencies were within 1.6% and nine in ten within 7%, soft ones worst, but no intensity was compared with a measurement."}, "notes": ["Only a few kinds of bond are examined in naming a mode's motion, so it may also stretch others.", "The lines are at their harmonic, transverse frequencies, and a negative one is imaginary. Stability away from Γ wasn't calculated. Intensities are areas, averaged over directions and for a mole of the formula as it's written. A relative one has the largest as 100, and is null where symmetry forbids the line. Brackets give the direction of the field that is absorbed. Only the main shares of the kinetic energy are given.", "The values leave out spin–orbit coupling.", "The remaining notes are on the crystal's structure and ground state.", "The gap in r²SCAN is typically 20 to 30% too narrow, by our tests."], "structure": {"cell": {"a": 4.822, "c": 10.553}, "sites": [["Mg", "2b", 0, 0, 0.25], ["Mg", "4f", "1/3", "2/3", 0.0686], ["Re", "2a", 0, 0, 0], ["H", "2c", "1/3", "2/3", 0.25], ["H", "12k", 0.1685, 0.337, 0.5981]], "relaxed_in": "r²SCAN", "starting_structure": "a calculated one from the Materials Project"}, "values": {"infrared_active_lines": 11, "strongest_line_cm-1": null, "as_calculated_for_the_unstable_structure": {"strongest_line_cm-1": 1406, "its_intensity_km_per_mol": 2298, "total_intensity_km_per_mol": 8419, "highest_polar_longitudinal_frequency_cm-1": 1805, "lines": [{"frequency_cm-1": -119, "symmetry": "B2g", "relative_intensity": null, "raman_active": false, "kinetic_energy": "H 100%"}, {"frequency_cm-1": -112, "symmetry": "A2g", "relative_intensity": null, "raman_active": false, "kinetic_energy": "H 100%"}, {"frequency_cm-1": 70, "symmetry": "E1u (⊥ c)", "relative_intensity": 27, "raman_active": false, "kinetic_energy": "Mg 85%"}, {"frequency_cm-1": 70, "symmetry": "E2u", "relative_intensity": null, "raman_active": false, "kinetic_energy": "Re 84%"}, {"frequency_cm-1": 73, "symmetry": "E2g", "relative_intensity": null, "raman_active": true, "kinetic_energy": "Mg 96%"}, {"frequency_cm-1": 154, "symmetry": "B2u", "relative_intensity": null, "raman_active": false, "kinetic_energy": "Re 82%, Mg 15%"}, {"frequency_cm-1": 194, "symmetry": "E2u", "relative_intensity": null, "raman_active": false, "kinetic_energy": "Mg 87%"}, {"frequency_cm-1": 194, "symmetry": "E1u (⊥ c)", "relative_intensity": 35, "raman_active": false, "kinetic_energy": "Mg 83%, Re 16%"}, {"frequency_cm-1": 218, "symmetry": "B1g", "relative_intensity": null, "raman_active": false, "kinetic_energy": "Mg 99%"}, {"frequency_cm-1": 228, "symmetry": "A2u (∥ c)", "relative_intensity": 7, "raman_active": false, "kinetic_energy": "Mg 79%, Re 20%"}, {"frequency_cm-1": 239, "symmetry": "E2g", "relative_intensity": null, "raman_active": true, "kinetic_energy": "Mg 99%"}, {"frequency_cm-1": 244, "symmetry": "E1g", "relative_intensity": null, "raman_active": true, "kinetic_energy": "Mg 100%"}, {"frequency_cm-1": 276, "symmetry": "A1g", "relative_intensity": null, "raman_active": true, "kinetic_energy": "Mg 100%"}, {"frequency_cm-1": 302, "symmetry": "B2u", "relative_intensity": null, "raman_active": false, "kinetic_energy": "Mg 85%, Re 15%"}, {"frequency_cm-1": 392, "symmetry": "A2u (∥ c)", "relative_intensity": 17, "raman_active": false, "kinetic_energy": "Mg 91%"}, {"frequency_cm-1": 393, "symmetry": "B1g", "relative_intensity": null, "raman_active": false, "kinetic_energy": "Mg 97%"}, {"frequency_cm-1": 415, "symmetry": "E2g", "relative_intensity": null, "raman_active": true, "kinetic_energy": "H 100%"}, {"frequency_cm-1": 441, "symmetry": "E1g", "relative_intensity": null, "raman_active": true, "kinetic_energy": "H 100%"}, {"frequency_cm-1": 550, "symmetry": "A1u", "relative_intensity": null, "raman_active": false, "kinetic_energy": "H 100%"}, {"frequency_cm-1": 551, "symmetry": "B1u", "relative_intensity": null, "raman_active": false, "kinetic_energy": "H 100%"}, {"frequency_cm-1": 555, "symmetry": "E1u (⊥ c)", "relative_intensity": 69, "raman_active": false, "kinetic_energy": "H 97%"}, {"frequency_cm-1": 584, "symmetry": "E2g", "relative_intensity": null, "raman_active": true, "kinetic_energy": "H 96%"}, {"frequency_cm-1": 636, "symmetry": "E2u", "relative_intensity": null, "raman_active": false, "kinetic_energy": "H 98%"}, {"frequency_cm-1": 645, "symmetry": "E1u (⊥ c)", "relative_intensity": 4, "raman_active": false, "kinetic_energy": "H 97%"}, {"frequency_cm-1": 751, "symmetry": "E1g", "relative_intensity": null, "raman_active": true, "kinetic_energy": "H 100%"}, {"frequency_cm-1": 756, "symmetry": "E2g", "relative_intensity": null, "raman_active": true, "kinetic_energy": "H 99%"}, {"frequency_cm-1": 833, "symmetry": "E2u", "relative_intensity": null, "raman_active": false, "kinetic_energy": "H 100%"}, {"frequency_cm-1": 837, "symmetry": "E1u (⊥ c)", "relative_intensity": 8, "raman_active": false, "kinetic_energy": "H 99%"}, {"frequency_cm-1": 864, "symmetry": "A1g", "relative_intensity": null, "raman_active": true, "kinetic_energy": "H 100%"}, {"frequency_cm-1": 876, "symmetry": "B1g", "relative_intensity": null, "raman_active": false, "kinetic_energy": "H 97%"}, {"frequency_cm-1": 888, "symmetry": "A2u (∥ c)", "relative_intensity": 4, "raman_active": false, "kinetic_energy": "H 98%"}, {"frequency_cm-1": 889, "symmetry": "B2u", "relative_intensity": null, "raman_active": false, "kinetic_energy": "H 98%"}, {"frequency_cm-1": 1406, "symmetry": "A2u (∥ c)", "relative_intensity": 100, "raman_active": false, "kinetic_energy": "H 99%"}, {"frequency_cm-1": 1493, "symmetry": "B1g", "relative_intensity": null, "raman_active": false, "kinetic_energy": "H 99%"}, {"frequency_cm-1": 1715, "symmetry": "E2u", "relative_intensity": null, "raman_active": false, "kinetic_energy": "H 99%", "motion": "stretches Re–H"}, {"frequency_cm-1": 1727, "symmetry": "E1u (⊥ c)", "relative_intensity": 70, "raman_active": false, "kinetic_energy": "H 99%", "motion": "stretches Re–H"}, {"frequency_cm-1": 1782, "symmetry": "A2u (∥ c)", "relative_intensity": 26, "raman_active": false, "kinetic_energy": "H 99%", "motion": "stretches Re–H"}, {"frequency_cm-1": 1806, "symmetry": "B2u", "relative_intensity": null, "raman_active": false, "kinetic_energy": "H 99%", "motion": "stretches Re–H"}, {"frequency_cm-1": 1891, "symmetry": "E1g", "relative_intensity": null, "raman_active": true, "kinetic_energy": "H 100%", "motion": "stretches Re–H"}, {"frequency_cm-1": 1896, "symmetry": "E2g", "relative_intensity": null, "raman_active": true, "kinetic_energy": "H 100%", "motion": "stretches Re–H"}, {"frequency_cm-1": 1944, "symmetry": "B1g", "relative_intensity": null, "raman_active": false, "kinetic_energy": "H 100%", "motion": "stretches Re–H"}, {"frequency_cm-1": 1945, "symmetry": "A1g", "relative_intensity": null, "raman_active": true, "kinetic_energy": "H 100%", "motion": "stretches Re–H"}]}}, "ground_state": {"method": "r²SCAN", "program": "dft", "energy_above_hull_meV_per_atom": 0, "magnetic_order": "none"}, "notes_on_the_results": {"notes": ["By symmetry, the optical modes are 3A1g + 4E1g + 6E2g, seen in Raman spectra alone; 5A2u + 6E1u, seen in infrared spectra alone; and A1u + A2g + 5B1g + B1u + B2g + 4B2u + 5E2u, seen in neither.", "No line or strength counts as a value, since the structure is unstable.", "The Born charges, as means over directions and each element's atoms, are 1.97 for Mg, −4.35 for Re and −0.23 for H. A line's dipole needn't follow from the mean Born charges, since their principal values run from 1.46 to 2.86 for Mg and from −1.44 to 0.24 for H.", "An imaginary frequency means that in r²SCAN the crystal would distort along that vibration. Moving the atoms along the vibration at 119i cm⁻¹ would lower the space group to P-31c."]}, "run_times": {"this_property": ["r²SCAN DFPT Γ-point phonons, permittivity and Born charges with their ground state (22 atoms, 75 k-points, further k-points of its own for the field's response): 18 s on 16 vCPUs (AMD EPYC)."]}}